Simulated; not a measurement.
{"formula": "Cs2PuCl6", "space_group": "Fm-3m", "property": "magnetic ground state among collinear orders", "method": {"name": "r²SCAN+rVV10", "program": "dft", "known_error": "On compounds of Ce, Yb and the actinides in our tests, it told rightly whether a magnet has a net moment or is an antiferromagnet in 29 of 41, and gave moments to 30 of 43 that have no magnetic order."}, "notes": ["The moments are spins alone, and a site's is that within a sphere whose radius is about 0.4 of its atom's shortest bond.", "The values with spin–orbit coupling rest on a further run, with no atom moved and the spins started along c. All the others leave it out. A small change in an actinide's spin doesn't show that the coupling matters little.", "A partly filled 5f shell has several states in r²SCAN, and a calculation can end in one that is up to 0.1 eV per atom above the lowest, with another gap and another ranking of the magnetic orders.", "The moments on plutonium are the spins alone, without the orbital moment, which opposes the spin and is usually as large or larger. The real moments on plutonium, and their order, may be quite different, or they may vanish.", "The fillings of the 5f orbitals in these states weren't compared, so some of the difference between them may not be a coupling of the spins.", "r²SCAN puts the filled 5f levels of plutonium too high and the empty ones too low, so the real gap may be much wider than r²SCAN's, as it was by 1.5 to 2 eV in our tests of three dioxides."], "caution": "Some of these results are doubtful; see the notes after them.", "structure": {"cell": {"a": 10.457}, "sites": [["Cs", "8c", 0.25, 0.25, 0.25], ["Pu", "4a", 0, 0, 0], ["Cl", "24e", 0.2475, 0, 0]], "relaxed_in": "r²SCAN+rVV10", "starting_structure": "a calculated one from the Alexandria database"}, "values": {"magnetic_order": "antiferromagnetic", "net_moment_μB_per_formula_unit": 0.0, "site_moments_μB": {"Pu": [4.0, -4.0], "Cl": [0.05, -0.05]}, "with_spin_orbit": {"sizes_of_spin_moments_μB": {"Pu": 3.66}}, "without_it_on_the_same_k_points": {"sizes_of_spin_moments_μB": {"Pu": 4.0}}}, "ground_state": {"method": "r²SCAN+rVV10", "program": "dft", "energy_above_hull_meV_per_atom": 25}, "notes_on_the_results": {"notes": ["By their coarse meshes of k-points, the list's energies can be several meV off.", "The crystal lies 25 meV per atom above another structure of this formula, a measured one (COD 2310852) in space group P-3m1.", "Spins are opposed in half of the Pu–Pu pairs at 7.39 Å and in all at 10.46 Å. The spins form alternating (111) layers, 6.0 Å apart. With its spins parallel, the net moment is 4.00 μB per formula unit, which counts the spin outside the spheres too.", "This is the lowest state found from three collinear starts. The list's distances and energies, per Pu, are from rougher runs with fewer k-points, on the structure relaxed from parallel spins. With the two compared states relaxed and with the full k-points, this state lies 22 meV per Pu below parallel spins.", "In its magnetic order, a distortion strains the crystal by up to 0.2% and shifts atoms by up to 0.01 Å, which is averaged out in the structure that is given."]}}